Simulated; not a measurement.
{"title": "The residual resistivity of V3Si (A15) with a long-range order of 0.75", "composition, at.%": {"V": 75.0, "Si": 25.0}, "the perfect crystal": "V3Si (A15), Pm-3n (223)", "series": ["The residual resistivity of V3Si (A15) as it loses its order", "The residual resistivity of silicides with a long-range order of about 0.75"], "method": "The Kubo–Greenwood formula, summed by our own script on the levels and velocities of plane-wave PAW DFT in VASP 6.6.1, in r²SCAN, PBEsol and LDA, all on structures that PBEsol relaxed at 400 eV on 2×2×2 k-points. Each method has one self-consistent run on each cell, on 8 other inequivalent k-points, at 400 eV, with a Gaussian smearing of 0.1 eV and the PBE PAW datasets Si and V_pv. These cells have no spin, since PBEsol, begun with parallel moments, had kept none over 0.15 μB by the end of its relaxation, though its iterations can lose weak ones. The perfect crystal was run without spin, though r²SCAN gives it moments in some of our other runs. A periodic cell conducts perfectly by itself, so each one's conductivity, as a mean over directions, was summed with an added scattering rate η of 0.1 to 0.5 eV (a Lorentzian's half width), and fitted to 1/(ρ + aη) + cη. The result is the cells' mean ρ, and the extrapolation is our own. The atoms are at rest, so it leaves out phonons, as well as grain boundaries, surfaces, spin–orbit coupling and localisation beyond the cell.", "structures found by": "Three supercells of different shapes each had 144 V and 48 Si sites. In each, 9 random atoms of each element swapped places. The long-range order is 1 less the shares of each element's sites that hold the other, so that 0 is random. Each cell was shaken and relaxed on the learned potential PET-MAD, and PBEsol then relaxed its atoms and its cell. The disorder is frozen in, and wasn't annealed. We didn't calculate whether the crystal would hold so much, or would hold it in this form, so a real film may instead have other defects, clusters or a second phase.", "our tests": "We compared about 680 of our results with about 3 defects for each 100 sites, in PBEsol, with the dilute limit by another method and program, which they needn't match exactly. In hosts with ample carriers, about 530 defects with no spin gave a median of 0.99 times that limit, with four fifths between 0.78 and 1.22 times, and all between 0.3 and 2.5. Another 70 weak scatterers, whose limit is under 5 µΩ·cm, gave 0.8 to 2.3 times, and 34 that were run with spin 0.2 to 1.9. In semimetals and other hosts with few carriers, 46 gave 0.1 to 3.3 times. That leaves out the cases that we call unresolved and ten whose guests lay in another place, and no larger amount was compared. The functionals share these errors, so their spread is no bound on them.", "lab check": "This method narrowly passed its lab check on crystals. r²SCAN (or PBEsol, for three with moments) was off by a factor of 1.32 on average, where our limit for passing is 1.35, against the measured residual resistivities of 21 crystals with 2 to 26% of vacancies or solutes. It gave 0.6 to 1.3 times the measured value, but 3.5 times for one nitride whose perfect crystal is unstable. It put in the right order all ten pairs that differ only in amount, and whose measured values differ by over 20%. None had interstitials or exchanged atoms, and none was of NiAl, TiN, Ru, Mo, Rh or Ir.", "doubts": ["The perfect crystal should give zero, but gives 12 µΩ·cm in r²SCAN, 15 µΩ·cm in PBEsol and 15 µΩ·cm in LDA, as the fit can take low transitions between a crystal's own bands for scattering. This value may be too high by about as much.", "These cells have no spin, though r²SCAN gives their host or guest moments in some of our other runs. So r²SCAN's value may not be for its own lowest state.", "Some of these results are doubtful; see the notes after them."], "results": {"r²SCAN": {"the residual resistivity, in µΩ·cm": 112, "the same from each cell alone, µΩ·cm": [114, 114, 107], "the same from η of 0.2 to 0.6 eV, µΩ·cm": 114, "the same for the perfect crystal, which should give zero, µΩ·cm": 12.3, "states at the Fermi level, per eV and atom": 0.92, "the perfect crystal's states there": 1.8, "energy over the perfect crystal, eV per atom": 0.088}, "PBEsol": {"the residual resistivity, in µΩ·cm": 107, "the same from each cell alone, µΩ·cm": [111, 109, 101], "the same from η of 0.2 to 0.6 eV, µΩ·cm": 109, "the same for the perfect crystal, which should give zero, µΩ·cm": 15.0, "states at the Fermi level, per eV and atom": 1.0, "the perfect crystal's states there": 1.9, "energy over the perfect crystal, eV per atom": 0.084}, "LDA": {"the residual resistivity, in µΩ·cm": 106, "the same from each cell alone, µΩ·cm": [110, 108, 100], "the same from η of 0.2 to 0.6 eV, µΩ·cm": 108, "the same for the perfect crystal, which should give zero, µΩ·cm": 15.4, "states at the Fermi level, per eV and atom": 1.0, "the perfect crystal's states there": 1.9, "energy over the perfect crystal, eV per atom": 0.085}}, "the methods' range, as % of their mean": 6, "the relaxed cells, in PBEsol": {"density, g/cm³": 5.95, "the perfect crystal's density, g/cm³": 5.98, "swelling over the perfect crystal with as many sites, % by volume (unsure by 0.5 points or more)": 0.6, "the largest principal strain of any cell against the perfect crystal, at equal volumes, % (unsure by up to 2 points)": 0.2, "rms move of the atoms from their sites, Å": 0.05, "shortest and typical distance from an atom of the first element to the nearest of the second, Å": {"Si–Si": [2.36, 2.69], "Si–V": [2.34, 2.55], "V–V": [2.26, 2.32]}}, "the first cell": {"vectors, Å": [[-0.005, -9.332, -9.298], [0.003, -9.323, 9.289], [-13.986, -0.002, -0.006]], "atoms, Å": [["Si", -9.33, -13.99, 0.0], ["Si", -5.87, -9.26, -2.23], ["Si", -9.32, -9.29, -4.66], ["Si", -7.08, -6.9, -2.29], ["Si", -6.98, -6.99, 2.32], ["Si", -9.34, -9.35, 4.66], ["Si", -6.98, -6.96, 6.92], ["Si", -9.31, -2.33, -1.15], ["Si", -9.33, -4.68, -4.64], ["Si", -6.94, -11.65, 6.92], ["Si", -9.29, -4.66, 0.05], ["Si", -7.09, -12.82, -4.74], ["Si", -7.07, -11.64, -2.31], ["Si", -6.96, -17.47, 0.02], ["Si", -9.35, -9.32, -9.25], ["Si", -6.98, -6.94, -6.89], ["Si", -1.17, -9.56, -2.29], ["Si", -4.61, -9.3, -4.72], ["Si", -2.47, -6.98, -2.29], ["Si", -2.31, -6.97, 2.3], ["Si", -4.67, -9.32, 4.65], ["Si", -2.34, -7.01, 6.95], ["Si", -1.2, -4.51, -2.24], ["Si", -4.67, -4.67, -4.62], ["Si", -2.4, -11.58, 6.97], ["Si", -4.67, -4.64, 0.0], ["Si", -2.32, -2.33, 2.32], ["Si", -4.59, -4.71, 4.62], ["Si", -4.62, -0.04, 0.0], ["Si", -2.32, -7.02, -6.96], ["Si", -13.97, -14.0, -0.05], ["Si", -11.67, -11.68, 2.32], ["Si", -13.79, -7.03, -3.56], ["Si", -13.92, -9.41, -4.76], ["Si", -11.6, -7.06, -2.35], ["Si", -11.68, -5.85, 0.0], ["Si", -13.95, -9.33, 0.01], ["Si", -11.67, -7.06, 2.41], ["Si", -12.81, -9.33, 7.01], ["Si", -0.05, -9.33, 4.58], ["Si", -11.6, -16.27, -2.32], ["Si", -13.93, -13.96, 4.53], ["Si", -11.68, -2.42, -2.37], ["Si", -0.01, -4.65, 0.03], ["Si", -11.66, -2.34, 2.3], ["Si", -0.01, -4.67, 4.63], ["Si", -11.67, -11.66, -2.36], ["Si", -11.64, -16.33, 2.29], ["V", -8.15, -13.98, 2.31], ["V", -5.82, -13.98, 2.34], ["V", -9.35, -11.68, 1.16], ["V", -9.36, -11.66, 3.48], ["V", -7.02, -10.48, -0.01], ["V", -7.02, -12.8, -0.03], ["V", -7.0, -11.64, 2.32], ["V", -8.23, -9.28, -2.33], ["V", -9.34, -6.99, -3.47], ["V", -9.36, -7.0, -1.11], ["V", -7.01, -5.82, -4.61], ["V", -6.99, -8.13, -4.61], ["V", -8.17, -9.31, 2.33], ["V", -5.82, -9.3, 2.32], ["V", -9.34, -6.99, 1.19], ["V", -9.33, -7.03, 3.5], ["V", -7.01, -5.8, 0.04], ["V", -7.02, -8.15, 0.0], ["V", -9.36, -9.35, 0.01], ["V", -8.14, -9.33, 7.01], ["V", -5.85, -9.33, 6.97], ["V", -9.3, -7.03, 5.82], ["V", -9.3, -16.3, -1.15], ["V", -6.95, -5.88, 4.63], ["V", -7.01, -8.17, 4.63], ["V", -8.21, -4.59, -2.31], ["V", -5.86, -4.65, -2.31], ["V", -9.3, -11.67, 5.78], ["V", -6.99, -10.48, 4.66], ["V", -7.01, -12.8, 4.63], ["V", -8.16, -4.67, 2.35], ["V", -5.82, -4.66, 2.34], ["V", -9.33, -2.33, 1.21], ["V", -9.31, -11.63, -5.81], ["V", -6.99, -1.19, -0.03], ["V", -7.0, -3.47, 0.0], ["V", -6.98, -11.64, -6.97], ["V", -8.16, -14.0, -2.35], ["V", -5.84, -13.98, -2.37], ["V", -9.34, -11.61, -3.5], ["V", -9.35, -11.68, -1.18], ["V", -6.98, -10.41, -4.61], ["V", -9.34, -4.68, 4.66], ["V", -8.13, -9.31, -6.94], ["V", -5.84, -9.31, -7.0], ["V", -9.31, -16.3, 1.16], ["V", -9.32, -6.99, -5.82], ["V", -7.0, -15.1, 0.01], ["V", -3.47, -14.02, 2.37], ["V", -1.16, -14.02, 2.3], ["V", -4.64, -11.64, 1.14], ["V", -4.64, -11.66, 3.47], ["V", -2.32, -10.49, -0.05], ["V", -2.33, -12.85, -0.02], ["V", -4.67, -13.98, 0.0], ["V", -2.29, -11.67, 2.33], ["V", -3.51, -9.31, -2.37], ["V", -4.71, -7.01, -3.48], ["V", -4.73, -6.99, -1.15], ["V", -2.32, -5.86, -4.63], ["V", -2.29, -8.15, -4.6], ["V", -3.47, -9.31, 2.33], ["V", -1.17, -9.31, 2.27], ["V", -4.63, -6.97, 1.16], ["V", -4.66, -7.01, 3.48], ["V", -2.36, -5.82, -0.03], ["V", -2.32, -8.17, -0.04], ["V", -4.67, -9.29, 0.0], ["V", -3.52, -9.3, 6.99], ["V", -1.22, -9.33, 6.92], ["V", -4.67, -6.98, 5.79], ["V", -4.69, -16.31, -1.16], ["V", -2.29, -5.84, 4.64], ["V", -2.34, -8.17, 4.61], ["V", -3.56, -4.64, -2.32], ["V", -4.66, -11.65, 5.79], ["V", -4.69, -2.34, -1.16], ["V", -2.33, -10.5, 4.65], ["V", -2.3, -12.85, 4.69], ["V", -3.48, -4.64, 2.3], ["V", -1.16, -4.66, 2.31], ["V", -4.66, -2.32, 1.18], ["V", -4.67, -11.64, -5.79], ["V", -2.33, -1.15, -0.01], ["V", -2.33, -3.48, -0.02], ["V", -3.52, -14.04, -2.36], ["V", -1.18, -14.04, -2.35], ["V", -4.7, -11.63, -3.5], ["V", -4.7, -11.6, -1.22], ["V", -2.31, -10.48, -4.63], ["V", -2.33, -12.82, -4.66], ["V", -2.36, -11.74, -2.35], ["V", -3.49, -9.34, -6.99], ["V", -1.15, -9.34, -6.97], ["V", -4.68, -16.32, 1.16], ["V", -4.62, -6.97, -5.79], ["V", -2.32, -15.17, -0.02], ["V", -2.36, -17.49, -0.02], ["V", -12.81, -14.0, 2.27], ["V", -10.49, -14.0, 2.33], ["V", -13.98, -11.68, 1.15], ["V", -13.97, -11.65, 3.47], ["V", -11.68, -10.5, -0.02], ["V", -11.64, -12.82, -0.03], ["V", -12.81, -9.3, -2.35], ["V", -10.5, -9.34, -2.35], ["V", -0.03, -6.97, -1.22], ["V", -11.65, -5.85, -4.67], ["V", -11.66, -8.18, -4.69], ["V", -12.82, -9.36, 2.31], ["V", -10.5, -9.36, 2.35], ["V", -13.95, -6.99, 1.1], ["V", -0.01, -7.0, 3.48], ["V", -11.68, -8.21, 0.0], ["V", -10.41, -9.37, 6.98], ["V", -13.98, -7.03, 5.79], ["V", -13.97, -16.35, -1.2], ["V", -11.68, -5.84, 4.67], ["V", -11.65, -8.2, 4.73], ["V", -12.82, -4.75, -2.35], ["V", -10.52, -4.7, -2.29], ["V", -0.04, -11.67, 5.8], ["V", 0.0, -2.33, -1.17], ["V", -11.68, -10.51, 4.66], ["V", -11.65, -12.84, 4.65], ["V", -12.8, -4.69, 2.3], ["V", -10.48, -4.65, 2.34], ["V", -13.97, -2.34, 1.11], ["V", -0.01, -11.69, -5.84], ["V", -11.63, -1.18, -0.06], ["V", -11.66, -3.48, -0.03], ["V", -12.82, -13.96, -2.37], ["V", -10.47, -13.99, -2.33], ["V", -13.98, -11.67, -3.51], ["V", -0.01, -11.67, -1.19], ["V", -11.61, -10.5, -4.67], ["V", -11.67, -12.85, -4.69], ["V", -12.83, -9.33, -7.03], ["V", -10.48, -9.35, -6.99], ["V", -13.97, -16.32, 1.11], ["V", -13.98, -7.05, -5.89], ["V", -11.64, -15.16, -0.02], ["V", -11.64, -17.51, -0.04], ["V", -0.01, -9.32, 9.26]]}, "notes_on_the_results": {"doubts": ["In our other runs this crystal has imaginary harmonic phonons in PBEsol, though those hadn't converged with their meshes, and the perfect supercell's atoms moved little here. "]}, "run_times": ["relaxations with the learned potential PET-MAD, and not DFT, 4 runs (192 atoms): 17 to 30 s each on 4 vCPUs (Intel Xeon).", "PBEsol test for moments, in VASP, 4 runs (192 atoms): 2,692 to 7,624 s each on 32 vCPUs (AMD EPYC, Intel Xeon).", "PBEsol relaxation, in VASP, 4 runs (192 atoms): 1,529 to 4,046 s each on 32 vCPUs (AMD EPYC).", "r²SCAN single point with optical matrix elements, in VASP, 6 runs (192 atoms): 2,660 to 5,856 s each on 32 vCPUs (AMD EPYC, Intel Xeon).", "PBEsol single point with optical matrix elements, in VASP, 6 runs (192 atoms): 2,473 to 4,473 s each on 32 vCPUs (AMD EPYC, Intel Xeon).", "LDA single point with optical matrix elements, in VASP, 6 runs (192 atoms): 2,085 to 4,439 s each on 32 vCPUs (AMD EPYC)."]}